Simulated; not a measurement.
{"formula": "Ni2Si0.75Ge0.25O4", "space_group": "Fd-3m", "property": "random alloy", "of": {"alloy": "Ni2Si1-xGexO4", "x": 0.25}, "method": {"name": "r²SCAN+U (U = 2.4 eV on Ni) on a special quasirandom cell of 112 atoms, at 0 K and without the entropy of mixing; the gap is HSE06's without spin–orbit coupling, from that cell's highest filled level to its lowest empty one", "program": "The DFT code, and icet 4.0 for the arrangement", "known_error": "In our tests on 44 magnetic insulators of 3d metals, HSE06 missed the measured gap, mostly an edge of absorption, by 0.7 eV on average, and was usually too wide."}, "notes": ["The gap is that of one small arrangement, whose outermost levels may lie on a few atoms, so it can differ in a larger cell.", "In our tests two codes' mixing energies differed by up to 1.3 meV per atom, which here would be 0.05 eV in the interaction parameter.", "r²SCAN+U can choose the wrong magnetic order for an end member, or give one to a crystal that really has none.", "The cell holds only 4 Ge atoms, so it is a rough stand-in for a random alloy.", "The distances are means over each shared site's 4 nearest atoms."], "structure": {"origin_choice": 2, "cell": {"a": 8.103}, "sites": [["Ni", "16c", 0, 0, 0], [{"Si": 0.75, "Ge": 0.25}, "8b", 0.375, 0.375, 0.375], ["O", "32e", 0.2548, 0.2548, 0.2548]], "relaxed_in": "r²SCAN+U", "starting_structure": "one between the relaxed Ni2SiO4 and Ni2GeO4, both begun in the structure of Ni2SiO4, which is a measured one from the Crystallography Open Database"}, "values": {"band_gap_eV": 4.78, "mixing_energy_meV_per_atom": 1.4, "interaction_parameter_eV_per_shared_site": 0.052, "formation_energy_eV_per_atom": -1.932, "net_spin_moment_μB_per_atom": 0.0, "mean_sizes_of_spin_moments_in_atomic_spheres_μB": {"Ni": 1.7, "O": 0.07}, "density_g_per_cm3": 5.51, "volume_Å3_per_atom": 9.5, "volume_above_vegards_law_percent": 0.0, "mean_nearest_neighbour_distances_Å": {"Si–O": 1.66, "Ge–O": 1.77}}, "ground_state": {"method": "r²SCAN+U", "program": "dft", "energy_above_hull_meV_per_atom": 1}, "notes_on_the_results": {"notes": ["The cell's spins were started in the antiferromagnetic order that was found for Ni2SiO4. No other start was tried, so a lower state may exist, and a real alloy's spins may be disordered. The mixing energy is taken from each end member's own lowest state, which for Ni2GeO4 is antiferromagnetic.", "The structure is the supercell's average, in Ni2SiO4's symmetry, and the atoms lie up to 0.09 Å from its sites. A learned potential took the relaxation's first steps, and DFT finished it.", "The formation energy is relative to Ni's fitted energy, diamond Ge, diamond Si and O₂'s fitted energy."]}, "run_times": {"this_property": ["r²SCAN+U single point, 11 runs: from 3 s (14 atoms, 4×4×4 k-mesh, light settings) to 70 s (28 atoms, 216 k-points, spin-polarised) on 4 vCPUs, summing to 2.9 min.", "r²SCAN+U relaxation (14 atoms, 4×4×4 k-mesh, spin-polarised, 5 steps): 9 s on 4 vCPUs (Intel Xeon 6975P-C).", "r²SCAN+U single point with band energies (28 atoms, 216 k-points, bands at 43 k-points, spin-polarised): 48 s on 16 vCPUs (AMD EPYC).", "r²SCAN+U single point with band energies (28 atoms, 216 k-points, bands at 6 k-points, spin-polarised): 56 s on 4 vCPUs (Intel Xeon 6975P-C).", "The learned potential PET-OMat, first guess at the structure, which DFT may not use (14 atoms): 9 s on 4 vCPUs (AMD EPYC).", "r²SCAN+U single point, 9 runs: from 5 s (14 atoms, 4×4×4 k-mesh, light settings) to 20 s (28 atoms, 32 k-points, spin-polarised, light settings) on 4 vCPUs (AMD EPYC), summing to 1.7 min.", "r²SCAN+U single point, 2 runs (spin-polarised): 21 s (28 atoms, 216 k-points) and 6.3 min (112 atoms, 48 k-points) on 16 vCPUs (AMD EPYC).", "r²SCAN+U relaxation (14 atoms, 4×4×4 k-mesh, spin-polarised, 5 steps): 12 s on 4 vCPUs (AMD EPYC).", "r²SCAN+U relaxation (112 atoms, 12 k-points, spin-polarised, 4 steps): 2.5 min on 16 vCPUs (AMD EPYC).", "r²SCAN+U single point with band energies, 5 runs (spin-polarised): from 18 s (28 atoms, 216 k-points, bands at 6 k-points) to 12 min (112 atoms, 48 k-points, bands at 39 k-points) on 16 vCPUs (AMD EPYC), summing to 31 min.", "The learned potential PET-OMat, relaxations of the shaken end members, with the choice of their supercell (112 atoms): 47 s on 4 vCPUs (AMD EPYC).", "icet and the learned potential PET-OMat, search for a special quasirandom structure, and its relaxation to start DFT from (112 atoms): 27 s on 4 vCPUs (AMD EPYC).", "HSE06 single point with band energies (112 atoms, 4 k-points, bands at 1 k-point, spin-polarised): 2.8 min on 32 vCPUs (AMD EPYC).", "Together these used 13 vCPU-hours.", "Its runs, timed or not, include those on its pure end members."]}}